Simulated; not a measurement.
{"formula": "Mg4NiSb", "space_group": "Immm", "property": "optical response and colour of a metal", "method": {"name": "r²SCAN", "program": "dft", "known_error": "In our tests on 21 metals, its reflectance near 633 nm missed the measured one by 4 percentage points in the median, but by 19 to 28 in copper, TiN and AuAl₂, and in an earlier test by 38 in VN."}, "notes": ["The spectrum is that of independent particles, without local fields or spin–orbit coupling. The free electrons' damping isn't calculated, but taken as 0.1 eV. The transitions between bands are smeared by 0.1 eV, and their lifetimes, which would smooth peaks and dips, are left out.", "A reflectance is a flat surface's at normal incidence, and the colour is that of its mirror reflection in daylight. They and ε are means over polarisations. The film is free-standing and has that mean ε, and the sunlight is AM1.5G. The sphere is far smaller than the wavelength, and a value for a range is a mean over photon energy.", "The lowest plasmon is taken as the first energy at which ε₁ rises through zero with an ε₂ under 2, or under 5 if that zero is sharp. The strongest peak of energy loss can lie far higher. Over 8 eV ε₁ often grazes zero, so the plasmon can be many eV wide, and another zero could have counted. Its energy hasn't been tested against measurement."], "values": {"unscreened_plasma_energy_of_free_electrons_eV": 3.87, "least_unscreened_plasma_energy_over_polarisations_eV": 2.95, "polarisation_of_plasmon_and_onset": "along a", "lowest_plasmon_eV": 12.72, "interband_onset_eV": null, "reflectance_percent": {"450 nm": 59, "550 nm": 60, "633 nm": 61, "650 nm": 61}, "permittivity_at_633_nm": {"ε1": -2.9, "ε2": 28}, "interband_ε2": {"0.5 eV": 31, "0.75 eV": 28, "1 eV": 29, "1.25 eV": 25, "1.5 eV": 28, "2 eV": 26, "3 eV": 17, "5 eV": 3.8}, "plasmonic_quality_−ε1/ε2_at_633_nm": 0.11, "colour_CIELAB": {"L*": 82, "a*": 1, "b*": 1, "C*": 1}, "sunlight_absorbed_by_an_opaque_piece_percent": 40, "daylight_through_a_10_nm_film_percent": 18, "width_of_hyperbolic_range_eV": 0.0, "absorption_of_a_small_sphere_in_water_um2_per_um3": {"400 to 700 nm": 12, "700 to 1350 nm": 4.4}, "mean_interband_ε2_from_800_to_2500_nm": 28}, "structure": {"cell": {"a": 5.231, "b": 7.006, "c": 13.614}, "sites": [["Mg", "4g", 0, 0.2856, 0], ["Mg", "4i", 0, 0, 0.1637], ["Mg", "8l", 0, 0.2619, 0.3745], ["Ni", "4e", 0.2825, 0, 0], ["Sb", "4j", 0.5, 0, 0.3155]], "relaxed_in": "r²SCAN", "starting_structure": "a calculated one from the Alexandria database"}, "ground_state": {"method": "r²SCAN", "program": "dft", "energy_above_hull_meV_per_atom": 90, "magnetic_order": "none"}, "notes_on_the_results": {"notes": ["The free electrons' plasma energy is 3.87 eV (4.5 along a, 4.0 along b and 3.0 along c). The plasmon is given for light polarised along a, where the crystal conducts best. With the transitions between bands, the lowest plasmon lies at 12.72 eV, where that polarisation's ε₁ rises through zero and ε₂, with the free electrons' part, is 0.40.", "For light polarised along a, the ε₂ of the transitions between bands is already over 1 at 0.3 eV, the lowest energy that is looked at, so no onset is given. A clear window, in which it stays under 1 just above the plasmon, is looked for only where the plasmon lies under 5 eV.", "At 633 nm, by axis, ε is −8.5 + 25i along a, 2.0 + 29i along b and −2.3 + 29i along c. Depending on the polarisation, it reflects 64% along a, 58% along b and 61% along c, a contrast of 6 points.", "The absorption of a small sphere of it in water has no strong, clear peak between 0.5 and 5 eV, but rises to 111 μm² per μm³ by 5 eV. The sphere's plasmon needs ε₁ near −3.5 and a small ε₂.", "From 0.58 eV to 2.13 eV, ε₁ is negative for one polarisation and positive for another. But to count as hyperbolic it has to be larger in size than ε₂ in both, and no such range is 0.05 eV wide. Within that stretch it comes nearest at 1.81 eV, where ε is −6.8 + 28i along a, 7.4 + 29i along b and 2.4 + 36i along c."]}, "run_times": {"this_property": ["r²SCAN single point with independent-particle optics (12 atoms, 240 k-points, 60-point k-mesh for the optics, 157 bands, k·p interpolation between the k-points): 1.7 min on 4 vCPUs (AMD EPYC)."]}}